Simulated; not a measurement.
{"formula": "Mg14ZrGa", "space_group": "Amm2", "property": "Bader charges", "method": {"name": "r²SCAN, with Bader's analysis of the density", "program": "our DFT code", "known_error": "In our tests on over 100 crystals, our DFT code's and VASP's mean charges of an element differed by 0.01 e in the median, and by about 0.3 e at most, in perchlorates, where our DFT code's match a calculation with all the electrons."}, "notes": ["Sites are numbered by element in the order of the structure's list, and are given only where an element's atoms differ by 0.05 e or more.", "A Bader charge is not an oxidation state: in a salt it's usually smaller, and in an alloy it also counts how the atoms share the space.", "Our own script averages the atoms' charges, and gives any maximum of the density on a bond between two like atoms of a non-metal or metalloid to those atoms.", "Electrons between the atoms, as in an electride, count as an atom's unless the density has a maximum there."], "caution": "The crystal's structure or ground state is in some doubt; see the notes after the results.", "values": {"mean_charges_e": {"Mg": 0.52, "Zr": -3.94, "Ga": -2.41}, "charges_of_unlike_sites_e": {"Mg1": -0.24, "Mg2": -0.87, "Mg3": 0.23, "Mg4": 0.73, "Mg5": 0.28, "Mg6": 1.06, "Mg7": 0.94}, "mean_basin_volumes_Å3": {"Mg": 16.9, "Zr": 63.5, "Ga": 40.3}, "electrons_outside_the_atoms_per_formula_unit": 0.89}, "structure": {"cell": {"a": 10.19, "b": 6.161, "c": 11.121}, "sites": [["Mg", "2a", 0, 0, 0.0009], ["Mg", "2a", 0, 0, 0.5], ["Mg", "4c", 0.248, 0, 0.6616], ["Mg", "4c", 0.2612, 0, 0.1575], ["Mg", "4d", 0, 0.2472, 0.25], ["Mg", "4e", 0.5, 0.2463, 0.756], ["Mg", "8f", 0.253, 0.2473, 0.4138], ["Zr", "2b", 0.5, 0, 0.5065], ["Ga", "2b", 0.5, 0, 0.9959]], "relaxed_in": "r²SCAN", "starting_structure": "a calculated one from the Alexandria database"}, "ground_state": {"method": "r²SCAN", "program": "our DFT code", "energy_above_hull_meV_per_atom": 76, "magnetic_order": "none"}, "notes_on_the_results": {"notes": ["The density has maxima away from the nuclei, whose 0.89 electrons per formula unit belong to no atom.", "The basins leave out 3% of the cell, where the density is under 0.001 electrons per bohr³ or belongs to no atom.", "The remaining notes are on the crystal's structure and ground state.", "Learned potentials relaxed some other structures of this formula and put them higher, and DFT didn't calculate them, so one may still be lower."]}, "run_times": {"this_property": ["Our DFT code, r²SCAN single point with Bader charges (16 atoms, 847 k-points): 60 s on 16 vCPUs (AMD EPYC)."]}}